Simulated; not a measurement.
{"material": "amorphous Al₀.₉Hf₀.₁O₁.₅₅ on 4H-SiC", "family": "amorphous insulators on GaN and silicon carbide", "design": {"channel": "4H-SiC", "host": "Al", "guest": "Hf", "share": 0.1, "nitrogen": 0}, "what": "one periodic stack of amorphous Al₀.₉Hf₀.₁O₁.₅₅ and 4H-SiC(0001), with two interfaces", "formula": "Al40Hf4C120H24O80Si120", "method": "Quenched from the melt with the learned potential PET-MAD, and partly relaxed in r²SCAN with the channel's inner planes held. The barriers use this stack's line-up, HSE06 edges for the channel, and dielectric-dependent PBE0 edges for the vibrating glass. The channel is two mirrored halves, whose backs are capped with hydrogen and face each other across a gap.", "check_against_measurements": {"summary": "Barriers for holes were compared with 18 photoemission values from three groups, mostly of simple oxides on GaN. A change of insulator within one group's values was 0.63 eV off, against 1.03 eV for predicting no change, but among the metal oxides alone it was hardly better than predicting no change. Barriers for electrons failed the same check (1.6 eV off, no better than no change), and oxynitrides, the interface's own dipole and the other properties are unchecked.", "properties": {"barrier for holes": {"bar": "missed, with an error in a change of 0.63 eV, where 0.5 was allowed and predicting no change gives 1.03", "least_change_taken_as_resolved": "0.65 eV"}}, "failed": {"barrier for electrons": "an error in a change of 1.63 eV, against a bar of 0.50 and 1.60 for predicting no change"}}, "caveats": ["The hybrid's gaps of these glasses can miss those of real films by about 2 eV either way. Silica's is 9.9 eV against a measured 8.9 (Afanas'ev and Stesmans, 2000), and MgO's barriers on GaN are 2.3 eV for holes and 0.1 for electrons, against a measured 1.2 and 2.8 (Supardan and colleagues, 2019)."], "caution": "Some of these results are doubtful; see the notes after them.", "against_photoemission": "This very pair wasn't compared. In the check's Al₂O₃ on 4H-SiC, the insulator's conduction edge over the channel's valence edge is 0.82 eV below one group's measured value, and the barrier for holes is 0.71 eV above one group's measured value. This design may miss by another amount.", "quench_ps": 13.8, "barriers_ev": {"electrons": 0.643, "holes": 3.326}, "r2scan_gap_at_one_k_point_ev": 2.602, "largest_force_left_ev_angstrom": 0.098, "structure_from_learned_potential": {"lattice_angstrom": [[9.228, 5.328, 0.0], [-9.228, 5.328, 0.0], [0.0, 0.0, 44.187]], "sites_fractional": [["Si", 0.0002, 0.5099, 0.62], ["Si", 0.1643, 0.843, 0.6201], ["Si", 0.9954, 0.0044, 0.62], ["Si", 0.1633, 0.3425, 0.6222], ["Si", 0.3288, 0.6712, 0.6206], ["Si", 0.3409, 0.1772, 0.6219], ["Si", 0.5004, 0.5129, 0.6224], ["Si", 0.6645, 0.8384, 0.6197], ["Si", 0.5016, 0.0075, 0.6201], ["Si", 0.6684, 0.3439, 0.6196], ["Si", 0.8321, 0.6738, 0.6189], ["Si", 0.8292, 0.1703, 0.6192], ["C", 0.1665, 0.6754, 0.6061], ["C", 0.3342, 0.0064, 0.6069], ["C", 0.1678, 0.174, 0.6087], ["C", 0.33, 0.5049, 0.607], ["C", 0.497, 0.8377, 0.6065], ["C", 0.501, 0.3449, 0.6065], ["C", 0.6657, 0.6737, 0.6058], ["C", 0.8302, 0.0046, 0.6053], ["C", 0.6655, 0.1725, 0.6054], ["C", 0.8348, 0.5072, 0.6054], ["C", 0.9996, 0.841, 0.6052], ["C", 0.9971, 0.339, 0.6068], ["Si", 0.1668, 0.6682, 0.5632], ["Si", 0.3335, 0.001, 0.5635], ["Si", 0.1675, 0.1685, 0.5643], ["Si", 0.3326, 0.5002, 0.5638], ["Si", 0.4992, 0.8338, 0.5633], ["Si", 0.4999, 0.3358, 0.5638], ["Si", 0.6662, 0.6675, 0.5633], ["Si", 0.8326, 0.0002, 0.5629], ["Si", 0.6663, 0.1674, 0.563], ["Si", 0.8336, 0.5009, 0.563], ["Si", 0.0001, 0.8347, 0.5629], ["Si", 0.9995, 0.3344, 0.5635], ["C", 0.1667, 0.5, 0.5491], ["C", 0.3333, 0.8333, 0.5491], ["C", 0.1667, 1.0, 0.5491], ["C", 0.3333, 0.3333, 0.5491], ["C", 0.5, 0.6667, 0.5491], ["C", 0.5, 0.1667, 0.5491], ["C", 0.6667, 0.5, 0.5491], ["C", 0.8333, 0.8333, 0.5491], ["C", 0.6667, 1.0, 0.5491], ["C", 0.8333, 0.3333, 0.5491], ["C", 0.0, 0.6667, 0.5491], ["C", 0.0, 0.1667, 0.5491], ["Si", 0.1667, 0.5, 0.5062], ["Si", 0.3333, 0.8333, 0.5062], ["Si", 0.1667, 1.0, 0.5062], ["Si", 0.3333, 0.3333, 0.5062], ["Si", 0.5, 0.6667, 0.5062], ["Si", 0.5, 0.1667, 0.5062], ["Si", 0.6667, 0.5, 0.5062], ["Si", 0.8333, 0.8333, 0.5062], ["Si", 0.6667, 1.0, 0.5062], ["Si", 0.8333, 0.3333, 0.5062], ["Si", 0.0, 0.6667, 0.5062], ["Si", 0.0, 0.1667, 0.5062], ["C", 0.1667, 0.6667, 0.492], ["C", 0.3333, 0.0, 0.492], ["C", 0.1667, 0.1667, 0.492], ["C", 0.3333, 0.5, 0.492], ["C", 0.5, 0.8333, 0.492], ["C", 0.5, 0.3333, 0.492], ["C", 0.6667, 0.6667, 0.492], ["C", 0.8333, 0.0, 0.492], ["C", 0.6667, 0.1667, 0.492], ["C", 0.8333, 0.5, 0.492], ["C", 0.0, 0.8333, 0.492], ["C", 0.0, 0.3333, 0.492], ["Si", 0.1667, 0.6667, 0.4492], ["Si", 0.3333, 0.0, 0.4492], ["Si", 0.1667, 0.1667, 0.4492], ["Si", 0.3333, 0.5, 0.4492], ["Si", 0.5, 0.8333, 0.4492], ["Si", 0.5, 0.3333, 0.4492], ["Si", 0.6667, 0.6667, 0.4492], ["Si", 0.8333, 0.0, 0.4492], ["Si", 0.6667, 0.1667, 0.4492], ["Si", 0.8333, 0.5, 0.4492], ["Si", 0.0, 0.8333, 0.4492], ["Si", 0.0, 0.3333, 0.4492], ["C", 1.0, 0.5, 0.4351], ["C", 0.1667, 0.8333, 0.4351], ["C", 0.0, 0.0, 0.4351], ["C", 0.1667, 0.3333, 0.4351], ["C", 0.3333, 0.6667, 0.4351], ["C", 0.3333, 0.1667, 0.4351], ["C", 0.5, 0.5, 0.4351], ["C", 0.6667, 0.8333, 0.4351], ["C", 0.5, 1.0, 0.4351], ["C", 0.6667, 0.3333, 0.4351], ["C", 0.8333, 0.6667, 0.4351], ["C", 0.8333, 0.1667, 0.4351], ["Si", 1.0, 0.5, 0.3923], ["Si", 0.1667, 0.8333, 0.3923], ["Si", 0.0, 0.0, 0.3923], ["Si", 0.1667, 0.3333, 0.3923], ["Si", 0.3333, 0.6667, 0.3923], ["Si", 0.3333, 0.1667, 0.3923], ["Si", 0.5, 0.5, 0.3923], ["Si", 0.6667, 0.8333, 0.3923], ["Si", 0.5, 1.0, 0.3923], ["Si", 0.6667, 0.3333, 0.3923], ["Si", 0.8333, 0.6667, 0.3923], ["Si", 0.8333, 0.1667, 0.3923], ["C", 0.1667, 0.6667, 0.378], ["C", 0.3333, 0.0, 0.378], ["C", 0.1667, 0.1667, 0.378], ["C", 0.3333, 0.5, 0.378], ["C", 0.5, 0.8333, 0.378], ["C", 0.5, 0.3333, 0.378], ["C", 0.6667, 0.6667, 0.378], ["C", 0.8333, 0.0, 0.378], ["C", 0.6667, 0.1667, 0.378], ["C", 0.8333, 0.5, 0.378], ["C", 0.0, 0.8333, 0.378], ["C", 0.0, 0.3333, 0.378], ["H", 0.1667, 0.6667, 0.3538], ["H", 0.3333, 0.0, 0.3538], ["H", 0.1667, 0.1667, 0.3538], ["H", 0.3333, 0.5, 0.3538], ["H", 0.5, 0.8333, 0.3538], ["H", 0.5, 0.3333, 0.3538], ["H", 0.6667, 0.6667, 0.3538], ["H", 0.8333, 0.0, 0.3538], ["H", 0.6667, 0.1667, 0.3538], ["H", 0.8333, 0.5, 0.3538], ["H", 0.0, 0.8333, 0.3538], ["H", 0.0, 0.3333, 0.3538], ["Si", 0.008, 0.504, 0.998], ["Si", 0.1709, 0.835, 0.0002], ["Si", 0.0046, 0.9976, 0.9992], ["Si", 0.1624, 0.3257, 0.9987], ["Si", 0.3352, 0.6678, 0.9991], ["Si", 0.3339, 0.1668, 0.0003], ["Si", 0.5013, 0.4952, 0.9995], ["Si", 0.6623, 0.8247, 0.9988], ["Si", 0.5019, 0.0018, 0.0011], ["Si", 0.6689, 0.3334, 0.9995], ["Si", 0.8341, 0.6658, 0.9988], ["Si", 0.8362, 0.1687, 0.0003], ["C", 0.1705, 0.6684, 0.0142], ["C", 0.3352, 0.0015, 0.0145], ["C", 0.1684, 0.1659, 0.0147], ["C", 0.3325, 0.4974, 0.0119], ["C", 0.5013, 0.8333, 0.0138], ["C", 0.5012, 0.3311, 0.0143], ["C", 0.6662, 0.6634, 0.0143], ["C", 0.8326, 0.9965, 0.0121], ["C", 0.6688, 0.1668, 0.0145], ["C", 0.8374, 0.4999, 0.0127], ["C", 0.0018, 0.8307, 0.0138], ["C", 0.0024, 0.3348, 0.0138], ["Si", 0.167, 0.6667, 0.0568], ["Si", 0.3334, 0.0003, 0.0572], ["Si", 0.167, 0.1668, 0.057], ["Si", 0.3329, 0.4994, 0.056], ["Si", 0.5003, 0.8332, 0.0568], ["Si", 0.5002, 0.3331, 0.057], ["Si", 0.6666, 0.6662, 0.0568], ["Si", 0.8329, 0.999, 0.0561], ["Si", 0.6672, 0.1669, 0.0571], ["Si", 0.8344, 0.5001, 0.0561], ["Si", 0.0002, 0.8326, 0.0566], ["Si", 0.0006, 0.334, 0.0567], ["C", 0.1667, 0.5, 0.0711], ["C", 0.3333, 0.8333, 0.0711], ["C", 0.1667, 1.0, 0.0711], ["C", 0.3333, 0.3333, 0.0711], ["C", 0.5, 0.6667, 0.0711], ["C", 0.5, 0.1667, 0.0711], ["C", 0.6667, 0.5, 0.0711], ["C", 0.8333, 0.8333, 0.0711], ["C", 0.6667, 1.0, 0.0711], ["C", 0.8333, 0.3333, 0.0711], ["C", 0.0, 0.6667, 0.0711], ["C", 0.0, 0.1667, 0.0711], ["Si", 0.1667, 0.5, 0.114], ["Si", 0.3333, 0.8333, 0.114], ["Si", 0.1667, 1.0, 0.114], ["Si", 0.3333, 0.3333, 0.114], ["Si", 0.5, 0.6667, 0.114], ["Si", 0.5, 0.1667, 0.114], ["Si", 0.6667, 0.5, 0.114], ["Si", 0.8333, 0.8333, 0.114], ["Si", 0.6667, 1.0, 0.114], ["Si", 0.8333, 0.3333, 0.114], ["Si", 0.0, 0.6667, 0.114], ["Si", 0.0, 0.1667, 0.114], ["C", 0.1667, 0.6667, 0.1282], ["C", 0.3333, 0.0, 0.1282], ["C", 0.1667, 0.1667, 0.1282], ["C", 0.3333, 0.5, 0.1282], ["C", 0.5, 0.8333, 0.1282], ["C", 0.5, 0.3333, 0.1282], ["C", 0.6667, 0.6667, 0.1282], ["C", 0.8333, 0.0, 0.1282], ["C", 0.6667, 0.1667, 0.1282], ["C", 0.8333, 0.5, 0.1282], ["C", 0.0, 0.8333, 0.1282], ["C", 0.0, 0.3333, 0.1282], ["Si", 0.1667, 0.6667, 0.171], ["Si", 0.3333, 0.0, 0.171], ["Si", 0.1667, 0.1667, 0.171], ["Si", 0.3333, 0.5, 0.171], ["Si", 0.5, 0.8333, 0.171], ["Si", 0.5, 0.3333, 0.171], ["Si", 0.6667, 0.6667, 0.171], ["Si", 0.8333, 0.0, 0.171], ["Si", 0.6667, 0.1667, 0.171], ["Si", 0.8333, 0.5, 0.171], ["Si", 0.0, 0.8333, 0.171], ["Si", 0.0, 0.3333, 0.171], ["C", 1.0, 0.5, 0.1851], ["C", 0.1667, 0.8333, 0.1851], ["C", 0.0, 0.0, 0.1851], ["C", 0.1667, 0.3333, 0.1851], ["C", 0.3333, 0.6667, 0.1851], ["C", 0.3333, 0.1667, 0.1851], ["C", 0.5, 0.5, 0.1851], ["C", 0.6667, 0.8333, 0.1851], ["C", 0.5, 1.0, 0.1851], ["C", 0.6667, 0.3333, 0.1851], ["C", 0.8333, 0.6667, 0.1851], ["C", 0.8333, 0.1667, 0.1851], ["Si", 1.0, 0.5, 0.2279], ["Si", 0.1667, 0.8333, 0.2279], ["Si", 0.0, 0.0, 0.2279], ["Si", 0.1667, 0.3333, 0.2279], ["Si", 0.3333, 0.6667, 0.2279], ["Si", 0.3333, 0.1667, 0.2279], ["Si", 0.5, 0.5, 0.2279], ["Si", 0.6667, 0.8333, 0.2279], ["Si", 0.5, 1.0, 0.2279], ["Si", 0.6667, 0.3333, 0.2279], ["Si", 0.8333, 0.6667, 0.2279], ["Si", 0.8333, 0.1667, 0.2279], ["C", 0.1667, 0.6667, 0.2422], ["C", 0.3333, 0.0, 0.2422], ["C", 0.1667, 0.1667, 0.2422], ["C", 0.3333, 0.5, 0.2422], ["C", 0.5, 0.8333, 0.2422], ["C", 0.5, 0.3333, 0.2422], ["C", 0.6667, 0.6667, 0.2422], ["C", 0.8333, 0.0, 0.2422], ["C", 0.6667, 0.1667, 0.2422], ["C", 0.8333, 0.5, 0.2422], ["C", 0.0, 0.8333, 0.2422], ["C", 0.0, 0.3333, 0.2422], ["H", 0.1667, 0.6667, 0.2664], ["H", 0.3333, 0.0, 0.2664], ["H", 0.1667, 0.1667, 0.2664], ["H", 0.3333, 0.5, 0.2664], ["H", 0.5, 0.8333, 0.2664], ["H", 0.5, 0.3333, 0.2664], ["H", 0.6667, 0.6667, 0.2664], ["H", 0.8333, 0.0, 0.2664], ["H", 0.6667, 0.1667, 0.2664], ["H", 0.8333, 0.5, 0.2664], ["H", 0.0, 0.8333, 0.2664], ["H", 0.0, 0.3333, 0.2664], ["O", 0.8224, 0.1538, 0.6572], ["Hf", 0.6802, 0.4188, 0.7772], ["O", 0.3719, 0.1775, 0.6579], ["Al", 0.1907, 0.8998, 0.6964], ["O", 0.3605, 0.8491, 0.9194], ["O", 0.6679, 0.9872, 0.9192], ["Al", 0.9448, 0.9722, 0.6943], ["Al", 0.6764, 0.6465, 0.9408], ["O", 0.1652, 0.5023, 0.7475], ["Al", 0.0047, 0.9536, 0.7802], ["Al", 0.66, 0.9967, 0.6798], ["O", 0.6302, 0.7867, 0.9615], ["Al", 0.1459, 0.1285, 0.9368], ["Al", 0.3258, 0.1992, 0.7777], ["O", 0.34, 0.686, 0.9615], ["O", 0.5815, 0.52, 0.7982], ["O", 0.027, 0.4185, 0.8067], ["Al", 0.8138, 0.9629, 0.9043], ["Al", 0.2563, 0.3902, 0.8884], ["Al", 0.8722, 0.0493, 0.8296], ["O", 0.3436, 0.3432, 0.748], ["O", 0.4886, 0.0235, 0.8152], ["O", 0.294, 0.2866, 0.9142], ["Al", 0.1848, 0.6886, 0.9416], ["O", 0.4572, 0.6839, 0.9041], ["Al", 0.3778, 0.7758, 0.8814], ["O", 0.2414, 0.6195, 0.8563], ["O", 0.04, 0.8027, 0.7619], ["O", 0.6473, 0.8419, 0.6574], ["Hf", 0.6701, 0.1759, 0.9338], ["O", 0.8875, 0.8148, 0.8095], ["Al", 0.8125, 0.3686, 0.7133], ["O", 0.4899, 0.1735, 0.9185], ["Al", 0.488, 0.834, 0.7421], ["O", 0.8212, 0.667, 0.9625], ["O", 0.8407, 0.6777, 0.6551], ["O", 0.9897, 0.8399, 0.7052], ["O", 0.1508, 0.0943, 0.7591], ["O", 0.0158, 0.5378, 0.6573], ["O", 0.2191, 0.0549, 0.8513], ["O", 0.8577, 0.3108, 0.9132], ["O", 0.1531, 0.7201, 0.7048], ["O", 0.0818, 0.156, 0.7031], ["O", 0.1716, 0.768, 0.8166], ["O", 0.7046, 0.9221, 0.8108], ["Al", 0.5764, 0.6261, 0.885], ["Al", 0.1896, 0.4802, 0.8289], ["Al", 0.9087, 0.6967, 0.7346], ["O", 0.9693, 0.3571, 0.7031], ["Hf", 0.6897, 0.7379, 0.7884], ["O", 0.841, 0.189, 0.9632], ["Al", 0.1824, 0.1814, 0.8346], ["O", 0.0418, 0.5233, 0.9613], ["Al", 0.9846, 0.2255, 0.6813], ["O", 0.3314, 0.1634, 0.962], ["O", 0.5013, 0.0078, 0.9633], ["O", 0.5925, 0.5024, 0.9114], ["O", 0.9819, 0.1166, 0.9166], ["O", 0.7423, 0.3826, 0.8144], ["O", 0.3261, 0.6671, 0.6586], ["O", 0.3439, 0.2786, 0.8137], ["Al", 0.3405, 0.0033, 0.9382], ["Al", 0.9955, 0.2753, 0.9358], ["O", 0.5057, 0.6964, 0.7606], ["O", 0.9739, 0.003, 0.6563], ["Al", 0.4843, 0.6815, 0.679], ["O", 0.6489, 0.2083, 0.7057], ["O", 0.7513, 0.6214, 0.7565], ["O", 0.503, 0.5469, 0.6583], ["O", 0.125, 0.4126, 0.9081], ["Al", 0.8707, 0.3539, 0.8311], ["O", 0.8747, 0.9634, 0.8638], ["Al", 0.5298, 0.1917, 0.6756], ["O", 0.3522, 0.8657, 0.7585], ["Al", 0.486, 0.0449, 0.775], ["O", 0.153, 0.3153, 0.8517], ["O", 0.0319, 0.0911, 0.8105], ["O", 0.5119, 0.4851, 0.9624], ["Al", 0.469, 0.3351, 0.9319], ["O", 0.7408, 0.7723, 0.908], ["O", 0.5261, 0.8463, 0.7035], ["Al", 0.3026, 0.9597, 0.8306], ["O", 0.3612, 0.5687, 0.71], ["O", 0.2995, 0.0701, 0.7111], ["O", 0.3259, 0.5121, 0.8023], ["O", 0.1887, 0.9996, 0.9169], ["O", 0.0251, 0.0007, 0.9635], ["Al", 0.505, 0.8157, 0.936], ["O", 0.1389, 0.3543, 0.6595], ["Al", 0.2284, 0.181, 0.7246], ["Al", 0.9986, 0.384, 0.7663], ["O", 0.4151, 0.4804, 0.8639], ["O", 0.5236, 0.0266, 0.6584], ["O", 0.1969, 0.8423, 0.9628], ["O", 0.1368, 0.2931, 0.9619], ["O", 0.5375, 0.8917, 0.8634], ["O", 0.8677, 0.5564, 0.7073], ["O", 0.96, 0.486, 0.8591], ["O", 0.8123, 0.026, 0.7057], ["Al", 0.8539, 0.7909, 0.8503], ["O", 0.0964, 0.6519, 0.9052], ["O", 0.8391, 0.9076, 0.7587], ["O", 0.6212, 0.0092, 0.7566], ["O", 0.6694, 0.3403, 0.6559], ["O", 0.8427, 0.4033, 0.7541], ["O", 0.6682, 0.6713, 0.8486], ["Al", 0.8015, 0.0476, 0.7474], ["O", 0.9318, 0.2041, 0.7616], ["O", 0.2726, 0.8668, 0.8669], ["O", 0.999, 0.776, 0.8652], ["O", 0.2783, 0.0145, 0.7927], ["O", 0.5057, 0.2202, 0.7678], ["O", 0.6601, 0.322, 0.9627], ["Al", 0.4417, 0.4677, 0.8246], ["Al", 0.1064, 0.6834, 0.8562], ["Al", 0.1946, 0.8284, 0.7793], ["O", 0.1453, 0.8417, 0.6577], ["Al", 0.9719, 0.6634, 0.6752], ["O", 0.7965, 0.1635, 0.8374], ["Al", 0.1544, 0.9279, 0.8816], ["Al", 0.6161, 0.9952, 0.8335], ["Hf", 0.1704, 0.5447, 0.6953], ["Al", 1.0, 0.4681, 0.8974], ["Al", 0.3407, 0.5144, 0.7537]]}, "structure_after_r2scan": {"lattice_angstrom": [[9.228, 5.328, 0.0], [-9.228, 5.328, 0.0], [0.0, 0.0, 44.187]], "sites_fractional": [["Si", 0.9998, 0.506, 0.6199], ["Si", 0.1638, 0.8389, 0.6202], ["Si", 0.9956, 0.0012, 0.6201], ["Si", 0.1635, 0.3386, 0.6221], ["Si", 0.3288, 0.6677, 0.6204], ["Si", 0.3413, 0.1736, 0.6224], ["Si", 0.5003, 0.5086, 0.6223], ["Si", 0.6644, 0.8343, 0.6194], ["Si", 0.5018, 0.0039, 0.6202], ["Si", 0.6687, 0.3406, 0.6197], ["Si", 0.8318, 0.6704, 0.6192], ["Si", 0.8289, 0.1664, 0.6195], ["C", 0.1663, 0.6721, 0.6062], ["C", 0.3338, 0.003, 0.6072], ["C", 0.1682, 0.171, 0.609], ["C", 0.33, 0.5017, 0.6069], ["C", 0.497, 0.8348, 0.6065], ["C", 0.501, 0.3413, 0.6067], ["C", 0.6658, 0.6702, 0.6058], ["C", 0.8304, 0.0016, 0.6054], ["C", 0.6656, 0.1697, 0.6056], ["C", 0.8345, 0.5042, 0.6054], ["C", 0.9994, 0.838, 0.6054], ["C", 0.9969, 0.3356, 0.6069], ["Si", 0.1668, 0.6677, 0.5633], ["Si", 0.3334, 0.0003, 0.5637], ["Si", 0.1677, 0.1679, 0.5644], ["Si", 0.3325, 0.4996, 0.5638], ["Si", 0.4991, 0.8334, 0.5633], ["Si", 0.4999, 0.3352, 0.5638], ["Si", 0.6663, 0.6669, 0.5632], ["Si", 0.8325, 0.9997, 0.563], ["Si", 0.6665, 0.167, 0.5631], ["Si", 0.8335, 0.5004, 0.563], ["Si", 1.0, 0.8342, 0.5631], ["Si", 0.9993, 0.3337, 0.5635], ["C", 0.1667, 0.5, 0.5491], ["C", 0.3333, 0.8333, 0.5491], ["C", 0.1667, 1.0, 0.5491], ["C", 0.3333, 0.3333, 0.5491], ["C", 0.5, 0.6667, 0.5491], ["C", 0.5, 0.1667, 0.5491], ["C", 0.6667, 0.5, 0.5491], ["C", 0.8333, 0.8333, 0.5491], ["C", 0.6667, 1.0, 0.5491], ["C", 0.8333, 0.3333, 0.5491], ["C", 0.0, 0.6667, 0.5491], ["C", 0.0, 0.1667, 0.5491], ["Si", 0.1667, 0.5, 0.5062], ["Si", 0.3333, 0.8333, 0.5062], ["Si", 0.1667, 1.0, 0.5062], ["Si", 0.3333, 0.3333, 0.5062], ["Si", 0.5, 0.6667, 0.5062], ["Si", 0.5, 0.1667, 0.5062], ["Si", 0.6667, 0.5, 0.5062], ["Si", 0.8333, 0.8333, 0.5062], ["Si", 0.6667, 1.0, 0.5062], ["Si", 0.8333, 0.3333, 0.5062], ["Si", 0.0, 0.6667, 0.5062], ["Si", 0.0, 0.1667, 0.5062], ["C", 0.1667, 0.6667, 0.492], ["C", 0.3333, 0.0, 0.492], ["C", 0.1667, 0.1667, 0.492], ["C", 0.3333, 0.5, 0.492], ["C", 0.5, 0.8333, 0.492], ["C", 0.5, 0.3333, 0.492], ["C", 0.6667, 0.6667, 0.492], ["C", 0.8333, 0.0, 0.492], ["C", 0.6667, 0.1667, 0.492], ["C", 0.8333, 0.5, 0.492], ["C", 0.0, 0.8333, 0.492], ["C", 0.0, 0.3333, 0.492], ["Si", 0.1667, 0.6667, 0.4492], ["Si", 0.3333, 0.0, 0.4492], ["Si", 0.1667, 0.1667, 0.4492], ["Si", 0.3333, 0.5, 0.4492], ["Si", 0.5, 0.8333, 0.4492], ["Si", 0.5, 0.3333, 0.4492], ["Si", 0.6667, 0.6667, 0.4492], ["Si", 0.8333, 0.0, 0.4492], ["Si", 0.6667, 0.1667, 0.4492], ["Si", 0.8333, 0.5, 0.4492], ["Si", 0.0, 0.8333, 0.4492], ["Si", 0.0, 0.3333, 0.4492], ["C", 1.0, 0.5, 0.4351], ["C", 0.1667, 0.8333, 0.4351], ["C", 0.0, 0.0, 0.4351], ["C", 0.1667, 0.3333, 0.4351], ["C", 0.3333, 0.6667, 0.4351], ["C", 0.3333, 0.1667, 0.4351], ["C", 0.5, 0.5, 0.4351], ["C", 0.6667, 0.8333, 0.4351], ["C", 0.5, 1.0, 0.4351], ["C", 0.6667, 0.3333, 0.4351], ["C", 0.8333, 0.6667, 0.4351], ["C", 0.8333, 0.1667, 0.4351], ["Si", 1.0, 0.5, 0.3923], ["Si", 0.1667, 0.8333, 0.3923], ["Si", 0.0, 0.0, 0.3923], ["Si", 0.1667, 0.3333, 0.3923], ["Si", 0.3333, 0.6667, 0.3923], ["Si", 0.3333, 0.1667, 0.3923], ["Si", 0.5, 0.5, 0.3923], ["Si", 0.6667, 0.8333, 0.3923], ["Si", 0.5, 1.0, 0.3923], ["Si", 0.6667, 0.3333, 0.3923], ["Si", 0.8333, 0.6667, 0.3923], ["Si", 0.8333, 0.1667, 0.3923], ["C", 0.1667, 0.6667, 0.378], ["C", 0.3333, 0.0, 0.378], ["C", 0.1667, 0.1667, 0.378], ["C", 0.3333, 0.5, 0.378], ["C", 0.5, 0.8333, 0.378], ["C", 0.5, 0.3333, 0.378], ["C", 0.6667, 0.6667, 0.378], ["C", 0.8333, 0.0, 0.378], ["C", 0.6667, 0.1667, 0.378], ["C", 0.8333, 0.5, 0.378], ["C", 0.0, 0.8333, 0.378], ["C", 0.0, 0.3333, 0.378], ["H", 0.1667, 0.6667, 0.3538], ["H", 0.3333, 0.0, 0.3538], ["H", 0.1667, 0.1667, 0.3538], ["H", 0.3333, 0.5, 0.3538], ["H", 0.5, 0.8333, 0.3538], ["H", 0.5, 0.3333, 0.3538], ["H", 0.6667, 0.6667, 0.3538], ["H", 0.8333, 0.0, 0.3538], ["H", 0.6667, 0.1667, 0.3538], ["H", 0.8333, 0.5, 0.3538], ["H", 0.0, 0.8333, 0.3538], ["H", 0.0, 0.3333, 0.3538], ["Si", 0.0069, 0.5009, 0.9984], ["Si", 0.1699, 0.8316, 0.0004], ["Si", 0.004, 0.9945, 0.9994], ["Si", 0.1612, 0.3225, 0.9989], ["Si", 0.3344, 0.6645, 0.9995], ["Si", 0.3331, 0.1636, 0.0006], ["Si", 0.5003, 0.4923, 0.9998], ["Si", 0.6618, 0.8217, 0.9991], ["Si", 0.5012, 0.9983, 0.0013], ["Si", 0.6676, 0.3301, 0.9996], ["Si", 0.833, 0.6627, 0.999], ["Si", 0.8354, 0.1655, 0.0006], ["C", 0.1697, 0.6656, 0.0144], ["C", 0.3346, 0.9987, 0.0145], ["C", 0.1678, 0.1633, 0.0148], ["C", 0.3316, 0.4945, 0.012], ["C", 0.5008, 0.8306, 0.0139], ["C", 0.5004, 0.3284, 0.0144], ["C", 0.6655, 0.6607, 0.0144], ["C", 0.8323, 0.9939, 0.0121], ["C", 0.6681, 0.1641, 0.0145], ["C", 0.8362, 0.497, 0.0127], ["C", 0.0008, 0.8277, 0.0139], ["C", 0.0015, 0.332, 0.0139], ["Si", 0.1668, 0.6663, 0.0569], ["Si", 0.3333, 0.9999, 0.0572], ["Si", 0.167, 0.1664, 0.057], ["Si", 0.3326, 0.4987, 0.0561], ["Si", 0.5002, 0.8328, 0.0569], ["Si", 0.5, 0.3325, 0.057], ["Si", 0.6665, 0.6656, 0.0568], ["Si", 0.8328, 0.9984, 0.0561], ["Si", 0.667, 0.1665, 0.0571], ["Si", 0.8342, 0.4995, 0.0561], ["Si", 0.0, 0.832, 0.0566], ["Si", 0.0005, 0.3336, 0.0567], ["C", 0.1667, 0.5, 0.0711], ["C", 0.3333, 0.8333, 0.0711], ["C", 0.1667, 1.0, 0.0711], ["C", 0.3333, 0.3333, 0.0711], ["C", 0.5, 0.6667, 0.0711], ["C", 0.5, 0.1667, 0.0711], ["C", 0.6667, 0.5, 0.0711], ["C", 0.8333, 0.8333, 0.0711], ["C", 0.6667, 1.0, 0.0711], ["C", 0.8333, 0.3333, 0.0711], ["C", 0.0, 0.6667, 0.0711], ["C", 0.0, 0.1667, 0.0711], ["Si", 0.1667, 0.5, 0.114], ["Si", 0.3333, 0.8333, 0.114], ["Si", 0.1667, 1.0, 0.114], ["Si", 0.3333, 0.3333, 0.114], ["Si", 0.5, 0.6667, 0.114], ["Si", 0.5, 0.1667, 0.114], ["Si", 0.6667, 0.5, 0.114], ["Si", 0.8333, 0.8333, 0.114], ["Si", 0.6667, 1.0, 0.114], ["Si", 0.8333, 0.3333, 0.114], ["Si", 0.0, 0.6667, 0.114], ["Si", 0.0, 0.1667, 0.114], ["C", 0.1667, 0.6667, 0.1282], ["C", 0.3333, 0.0, 0.1282], ["C", 0.1667, 0.1667, 0.1282], ["C", 0.3333, 0.5, 0.1282], ["C", 0.5, 0.8333, 0.1282], ["C", 0.5, 0.3333, 0.1282], ["C", 0.6667, 0.6667, 0.1282], ["C", 0.8333, 0.0, 0.1282], ["C", 0.6667, 0.1667, 0.1282], ["C", 0.8333, 0.5, 0.1282], ["C", 0.0, 0.8333, 0.1282], ["C", 0.0, 0.3333, 0.1282], ["Si", 0.1667, 0.6667, 0.171], ["Si", 0.3333, 0.0, 0.171], ["Si", 0.1667, 0.1667, 0.171], ["Si", 0.3333, 0.5, 0.171], ["Si", 0.5, 0.8333, 0.171], ["Si", 0.5, 0.3333, 0.171], ["Si", 0.6667, 0.6667, 0.171], ["Si", 0.8333, 0.0, 0.171], ["Si", 0.6667, 0.1667, 0.171], ["Si", 0.8333, 0.5, 0.171], ["Si", 0.0, 0.8333, 0.171], ["Si", 0.0, 0.3333, 0.171], ["C", 1.0, 0.5, 0.1851], ["C", 0.1667, 0.8333, 0.1851], ["C", 0.0, 0.0, 0.1851], ["C", 0.1667, 0.3333, 0.1851], ["C", 0.3333, 0.6667, 0.1851], ["C", 0.3333, 0.1667, 0.1851], ["C", 0.5, 0.5, 0.1851], ["C", 0.6667, 0.8333, 0.1851], ["C", 0.5, 1.0, 0.1851], ["C", 0.6667, 0.3333, 0.1851], ["C", 0.8333, 0.6667, 0.1851], ["C", 0.8333, 0.1667, 0.1851], ["Si", 1.0, 0.5, 0.2279], ["Si", 0.1667, 0.8333, 0.2279], ["Si", 0.0, 0.0, 0.2279], ["Si", 0.1667, 0.3333, 0.2279], ["Si", 0.3333, 0.6667, 0.2279], ["Si", 0.3333, 0.1667, 0.2279], ["Si", 0.5, 0.5, 0.2279], ["Si", 0.6667, 0.8333, 0.2279], ["Si", 0.5, 1.0, 0.2279], ["Si", 0.6667, 0.3333, 0.2279], ["Si", 0.8333, 0.6667, 0.2279], ["Si", 0.8333, 0.1667, 0.2279], ["C", 0.1667, 0.6667, 0.2422], ["C", 0.3333, 0.0, 0.2422], ["C", 0.1667, 0.1667, 0.2422], ["C", 0.3333, 0.5, 0.2422], ["C", 0.5, 0.8333, 0.2422], ["C", 0.5, 0.3333, 0.2422], ["C", 0.6667, 0.6667, 0.2422], ["C", 0.8333, 0.0, 0.2422], ["C", 0.6667, 0.1667, 0.2422], ["C", 0.8333, 0.5, 0.2422], ["C", 0.0, 0.8333, 0.2422], ["C", 0.0, 0.3333, 0.2422], ["H", 0.1667, 0.6667, 0.2664], ["H", 0.3333, 0.0, 0.2664], ["H", 0.1667, 0.1667, 0.2664], ["H", 0.3333, 0.5, 0.2664], ["H", 0.5, 0.8333, 0.2664], ["H", 0.5, 0.3333, 0.2664], ["H", 0.6667, 0.6667, 0.2664], ["H", 0.8333, 0.0, 0.2664], ["H", 0.6667, 0.1667, 0.2664], ["H", 0.8333, 0.5, 0.2664], ["H", 0.0, 0.8333, 0.2664], ["H", 0.0, 0.3333, 0.2664], ["O", 0.8216, 0.1465, 0.6576], ["Hf", 0.6787, 0.4045, 0.7774], ["O", 0.3745, 0.1735, 0.6584], ["Al", 0.1893, 0.8888, 0.6966], ["O", 0.3603, 0.842, 0.9195], ["O", 0.6669, 0.9788, 0.9194], ["Al", 0.9442, 0.9627, 0.6943], ["Al", 0.673, 0.6379, 0.9413], ["O", 0.1641, 0.4873, 0.748], ["Al", 0.0022, 0.9398, 0.7805], ["Al", 0.6589, 0.9854, 0.6796], ["O", 0.6278, 0.7807, 0.962], ["Al", 0.1459, 0.1203, 0.937], ["Al", 0.3242, 0.1843, 0.7779], ["O", 0.3389, 0.6813, 0.9619], ["O", 0.5817, 0.5053, 0.7993], ["O", 0.0261, 0.4053, 0.8072], ["Al", 0.8116, 0.953, 0.9043], ["Al", 0.2545, 0.3788, 0.8885], ["Al", 0.8695, 0.0357, 0.8298], ["O", 0.3433, 0.3308, 0.7481], ["O", 0.4854, 0.0093, 0.8154], ["O", 0.2928, 0.2777, 0.9147], ["Al", 0.1839, 0.6825, 0.9422], ["O", 0.454, 0.6727, 0.9046], ["Al", 0.3748, 0.7637, 0.8817], ["O", 0.2386, 0.6055, 0.8567], ["O", 0.0364, 0.7892, 0.7622], ["O", 0.6464, 0.834, 0.6571], ["Hf", 0.6685, 0.168, 0.9341], ["O", 0.8854, 0.8008, 0.8099], ["Al", 0.8136, 0.3607, 0.7136], ["O", 0.4885, 0.1655, 0.9185], ["Al", 0.4843, 0.8178, 0.742], ["O", 0.8193, 0.6614, 0.9627], ["O", 0.8395, 0.6721, 0.6554], ["O", 0.9874, 0.8293, 0.7054], ["O", 0.1484, 0.0829, 0.7597], ["O", 0.0138, 0.5302, 0.6573], ["O", 0.2164, 0.0403, 0.8513], ["O", 0.8564, 0.3022, 0.9134], ["O", 0.1522, 0.7095, 0.705], ["O", 0.0793, 0.1468, 0.7038], ["O", 0.167, 0.7525, 0.8168], ["O", 0.7026, 0.9087, 0.8112], ["Al", 0.5739, 0.6152, 0.8853], ["Al", 0.1892, 0.4671, 0.8291], ["Al", 0.9053, 0.6855, 0.7348], ["O", 0.9687, 0.3472, 0.7033], ["Hf", 0.6868, 0.7221, 0.7889], ["O", 0.8385, 0.1832, 0.9634], ["Al", 0.1796, 0.167, 0.8348], ["O", 0.0415, 0.52, 0.9618], ["Al", 0.9844, 0.2161, 0.6811], ["O", 0.331, 0.1584, 0.9622], ["O", 0.5008, 0.0022, 0.9634], ["O", 0.5913, 0.493, 0.9119], ["O", 0.9792, 0.1056, 0.9169], ["O", 0.7418, 0.3677, 0.8143], ["O", 0.3257, 0.6611, 0.6584], ["O", 0.3408, 0.2631, 0.8139], ["Al", 0.3403, 0.9964, 0.9385], ["Al", 0.9924, 0.2641, 0.9359], ["O", 0.5031, 0.6811, 0.7608], ["O", 0.9749, 0.9998, 0.6566], ["Al", 0.4822, 0.6721, 0.6786], ["O", 0.6471, 0.204, 0.7065], ["O", 0.7489, 0.6081, 0.757], ["O", 0.5017, 0.5384, 0.6583], ["O", 0.122, 0.4001, 0.908], ["Al", 0.8701, 0.3407, 0.8315], ["O", 0.8737, 0.9512, 0.8641], ["Al", 0.5332, 0.1872, 0.6755], ["O", 0.3494, 0.8489, 0.7591], ["Al", 0.4825, 0.0292, 0.775], ["O", 0.1517, 0.302, 0.8521], ["O", 0.0289, 0.0765, 0.8109], ["O", 0.5111, 0.4804, 0.9627], ["Al", 0.4686, 0.3264, 0.9327], ["O", 0.7368, 0.7626, 0.9085], ["O", 0.5254, 0.8353, 0.7035], ["Al", 0.2995, 0.9453, 0.8305], ["O", 0.3595, 0.5592, 0.7098], ["O", 0.2947, 0.0572, 0.712], ["O", 0.3256, 0.4984, 0.8029], ["O", 0.188, 0.9904, 0.9169], ["O", 0.0265, 0.9952, 0.9639], ["Al", 0.5035, 0.8079, 0.9363], ["O", 0.139, 0.3472, 0.6596], ["Al", 0.2256, 0.1697, 0.7251], ["Al", 0.9976, 0.371, 0.7667], ["O", 0.4136, 0.4682, 0.8643], ["O", 0.5249, 0.0209, 0.6586], ["O", 0.1976, 0.8377, 0.963], ["O", 0.1338, 0.2865, 0.9621], ["O", 0.5345, 0.8767, 0.8634], ["O", 0.8668, 0.5473, 0.7074], ["O", 0.9575, 0.4745, 0.8595], ["O", 0.8095, 0.0128, 0.706], ["Al", 0.8527, 0.7784, 0.8506], ["O", 0.0976, 0.6424, 0.9056], ["O", 0.8365, 0.8939, 0.7591], ["O", 0.6174, 0.993, 0.7568], ["O", 0.6711, 0.3363, 0.6561], ["O", 0.8461, 0.3961, 0.7545], ["O", 0.6674, 0.66, 0.8493], ["Al", 0.7983, 0.0331, 0.7476], ["O", 0.9252, 0.1899, 0.7625], ["O", 0.2701, 0.8532, 0.8669], ["O", 0.9972, 0.763, 0.8657], ["O", 0.274, 0.9981, 0.7926], ["O", 0.5036, 0.2054, 0.7684], ["O", 0.6558, 0.3147, 0.9626], ["Al", 0.439, 0.4515, 0.825], ["Al", 0.1042, 0.6705, 0.8559], ["Al", 0.1905, 0.8115, 0.7793], ["O", 0.1435, 0.8339, 0.6579], ["Al", 0.969, 0.6546, 0.6753], ["O", 0.7945, 0.1502, 0.838], ["Al", 0.1528, 0.915, 0.882], ["Al", 0.6134, 0.9813, 0.8336], ["Hf", 0.169, 0.5345, 0.6947], ["Al", 0.9992, 0.4587, 0.8978], ["Al", 0.3394, 0.5006, 0.7534]]}, "definitions": "The barrier for holes is the channel's valence edge less the insulator's, and that for electrons is the insulator's conduction edge less the channel's. By our own rule, the glass's valence edge passes over one filled level for every 20 anions, which in oxides usually puts it 0.2 to 0.7 eV under the highest, and with nitrogen can put it further. Its conduction edge passes over up to as many empty levels that are spread over fewer than ten atoms.", "notes_on_the_results": {"known_limit": "Against 12 measured cases on GaN and SiC, ten of this method's conduction edges were within about 0.8 eV, as often high as low. MgO's was about 3 eV too low, and that of an oxide of Al and Ti 1.5 eV too high. So a change in the barrier for electrons between insulators was no better than predicting none. "}, "run_times": ["r²SCAN and HSE06 on the channel's crystal (8 atoms): 8 s on 16 vCPUs (Intel Xeon).", "melt, quench and vibrations of the glass with PET-MAD, 6 runs (120 atoms): 1,011 to 3,952 s each on 4 vCPUs (AMD EPYC, Intel Xeon).", "r²SCAN relaxation of the glass in the DFT code, 6 runs (120 atoms): 106 to 282 s each on 16 vCPUs (AMD EPYC, Intel Xeon).", "levels of the glass in the DFT code, once with HSE06 and twice with dielectric-dependent PBE0, 6 runs (120 atoms): 231 to 403 s each on 16 vCPUs (AMD EPYC, Intel Xeon).", "melt and quench of the insulator on the channel with PET-MAD, 10 runs (292 atoms): 926 to 2,354 s each on 16 vCPUs (AMD EPYC, Intel Xeon).", "r²SCAN relaxation of the stack in the DFT code, 10 runs (388 atoms): 175 to 316 s each on 16 vCPUs (AMD EPYC, Intel Xeon)."]}